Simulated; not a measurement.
{"formula": "CsCeCrO4", "space_group": "Imma", "property": "effective masses", "method": {"name": "r²SCAN+U without spin–orbit coupling or phonons, as the bare bands' conductivity masses, averaged over each edge's carriers at 300 K", "program": "The DFT code and BoltzTraP2 26.3.1"}, "notes": ["A carrier's mass is the harmonic mean over directions.", "The distance to the next band is the least at one k-point, among the states within 0.1 eV of the edge.", "A density-of-states mass is that of one band with both spins which would hold as many carriers.", "The moments are held in their order, which a real crystal may have lost at 300 K. Another order, even of nearly the same energy, can halve or double a heavy mass.", "Values are capped at 50 mₑ. A heavier mass is only rough, and the interpolation's noise can make it far too light.", "These masses can depend strongly on the U, and with the same U two codes differed by a quarter in one of our tests. Real carriers in such a crystal may hop as small polarons, which are left out.", "Coordinates of k are in the reciprocal axes of the conventional cell.", "The remaining notes are on the crystal's structure and ground state.", "In our tests on oxides, the gap in r²SCAN with a U missed measured ones by 0.5 eV on average, and was about as often too wide as too narrow.", "r²SCAN+U can choose the wrong magnetic order, or give one to a crystal that really has none."], "caution": "Some of these results are doubtful; see the notes after them.", "values": {"electron_mass_mₑ": 48, "electron_masses_by_direction_mₑ": {"along b": 17, "along c": "over 50", "along a": "over 50"}, "electron_density_of_states_mass_mₑ": 19, "effective_density_of_conduction_states_at_300_K_per_cm3": 2.1e+21, "conduction_bottom_at": "Γ", "distance_to_the_next_conduction_band_of_its_spin_eV": 0.0, "distance_to_the_conduction_bottom_of_the_other_spin_eV": 0.17, "hole_mass_mₑ": 3.4, "hole_masses_by_direction_mₑ": {"along b": 2.9, "along a": 3.3, "along c": 4.3}, "hole_density_of_states_mass_mₑ": 3.5, "effective_density_of_valence_states_at_300_K_per_cm3": 1.6e+20, "valence_top_at": "zone-boundary point k = (0, 0.5, 0.5)", "distance_to_the_next_valence_band_of_its_spin_eV": 0.03, "distance_to_the_valence_top_of_the_other_spin_eV": 1.01}, "structure": {"cell": {"a": 6.424, "b": 7.475, "c": 9.435}, "sites": [["Cs", "4e", 0, 0.25, 0.6575], ["Ce", "4a", 0, 0, 0], ["Cr", "4c", 0.25, 0.25, 0.25], ["O", "8h", 0, 0.0792, 0.2327], ["O", "8i", 0.2086, 0.25, 0.0336]], "relaxed_in": "r²SCAN+U (U = 1 eV on Ce and 1 eV on Cr)", "starting_structure": "a calculated one from the Alexandria database"}, "ground_state": {"method": "r²SCAN+U", "program": "dft", "energy_above_hull_meV_per_atom": 313, "magnetic_order": "ferromagnetic"}, "notes_on_the_results": {"notes": ["Electrons, whose edge lies at Γ: 17.3 mₑ along b, 470 along c and 520 along a, with a harmonic mean of 48.5. Their density-of-states mass, that of one band with both spins which would hold as many carriers as all their valleys do, is 18.9 mₑ. At the edge's own wavevector, the next band of its spin lies 0.09 eV higher. Among the states within 0.1 eV of the edge, that vertical distance falls to zero. The other spin's edge lies about 0.17 eV higher.", "HSE06 puts the conduction bottom at zone-boundary point k = (0, 0, 1), so the electrons' masses may differ from these.", "The gap of these bands, 0.86 eV, is well under HSE06's, 2.38, but HSE06 can overstate the gaps of such compounds, so either may be the nearer.", "The conduction band may be cerium's 4f, which r²SCAN misplaces."], "on_the_method": {"known_error": "We have no test on magnets or on bands as narrow as its electrons' and holes', whose masses depend strongly on the functional and the U, and whose real carriers often hop as small polarons."}}, "run_times": {"this_property": ["r²SCAN+U single point with band energies, 5 runs (14 atoms, 256 k-points, spin-polarised): from 39 s (bands at 320 k-points) to 79 s (bands at 287 k-points) on 16 vCPUs, summing to 4.9 min.", "BoltzTraP2, band interpolation and Boltzmann transport (14 atoms, 12 bands, 335 irreducible k-points): 7 s on 4 vCPUs (AMD EPYC).", "Together these used 79 vCPU-minutes."]}}